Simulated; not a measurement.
{"formula": "Y5In4", "space_group": "P6_3/mcm", "property": "magnetic ground state among collinear orders", "method": {"name": "r²SCAN", "program": "dft", "known_error": "On metals with no moment on V to Ni or in an f shell in our tests, it told rightly whether a magnet has a net moment or is an antiferromagnet in 4 of 7, gave moments to 7 of 18 that have no magnetic order, and made weak magnets' moments several times too large. Its competing phases and elements may have used any of our builds. Put on one zero, their energies agreed within 0.13 meV per atom in nine of ten, but about one magnetic run in fifty ended in another state."}, "notes": ["The moments are spins alone, and a site's is that within a sphere whose radius is about 0.4 of its atom's shortest bond.", "A label such as Y1 counts that element's sites, in the structure's order.", "The polarisation is averaged over about 0.1 eV."], "caution": "Some of these results are doubtful; see the notes after them.", "structure": {"cell": {"a": 9.29, "c": 6.686}, "sites": [["Y", "4d", "1/3", "2/3", 0], ["Y", "6g", 0.2856, 0, 0.25], ["In", "2b", 0, 0, 0], ["In", "6g", 0.6252, 0, 0.25]], "relaxed_in": "r²SCAN", "starting_structure": "a calculated one from the Alexandria database"}, "values": {"magnetic_order": "ferromagnetic", "kind_of_order_is_decided_in_this_method": true, "net_moment_μB_per_formula_unit": 0.77, "magnetisation_T": 0.036, "site_moments_μB": {"Y1": 0.13, "Y2": 0.05}, "spin_polarisation_at_fermi_level_percent": 20, "list_of_orders": [{"order": "parallel spins", "energy_meV_per_magnetic_atom": 0}, {"order": "no moments", "energy_meV_per_magnetic_atom": 7.2}]}, "ground_state": {"method": "r²SCAN", "program": "dft", "energy_above_hull_meV_per_atom": 22}, "notes_on_the_results": {"notes": ["By their coarse meshes of k-points, the list's energies can be several meV off.", "DFT often gives a metal weak moments that the real one lacks, so this one's may not be real.", "This is the lowest state found from seven collinear starts. The list's distances and energies, per magnetic atom, are from rougher runs with fewer k-points, on the structure relaxed from parallel spins. With the full k-points, and relaxed only where that promised a gain, the best other state lies 5.5 meV per magnetic atom higher. The atoms that count as magnetic here are 2/5 of the Y."]}}